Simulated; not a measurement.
{"formula": "TiVMoZn", "space_group": "P4mm", "property": "magnetic ground state among collinear orders", "method": {"name": "r²SCAN", "program": "dft", "known_error": "On metals of V to Ni other than oxides and halides in our tests, it told rightly whether a magnet has a net moment or is an antiferromagnet in 82 of 96, made strong magnets' net moments 14% too large on average, and gave moments to 13 of 22 that have no magnetic order. Its competing phases and elements may have used any of our builds. Put on one zero, their energies agreed within 0.13 meV per atom in nine of ten, but about one magnetic run in fifty ended in another state."}, "notes": ["The moments are spins alone, and a site's is that within a sphere whose radius is about 0.4 of its atom's shortest bond.", "Plain r²SCAN's moments in the antiferromagnetic metals that we tested were about right where the measured ones are large, but 1 to 2 μB too high where those are about 2 μB or less. Plain r²SCAN also gives moments, small or large, to many metals that have no magnetic order."], "caution": "Some of these results are doubtful; see the notes after them.", "structure": {"cell": {"a": 3.163, "c": 5.931}, "sites": [["Ti", "1a", 0, 0, 0], ["V", "1a", 0, 0, 0.4836], ["Mo", "1b", 0.5, 0.5, 0.2556], ["Zn", "1b", 0.5, 0.5, 0.7363]], "relaxed_in": "r²SCAN", "starting_structure": "a calculated one from the Alexandria database"}, "values": {"magnetic_order": "antiferromagnetic", "kind_of_order_is_decided_in_this_method": true, "net_moment_μB_per_formula_unit": 0.0, "site_moments_μB": {"Ti": [0.2, -0.2], "V": [0.75, -0.75]}, "list_of_orders": [{"order": "the ground state's order (spins opposed in all of the V–V pairs at 3.16 Å and all at 5.95 Å)", "energy_meV_per_magnetic_atom": -4.9}, {"order": "spins opposed in none of the V–V pairs at 3.16 Å and all at 5.95 Å", "energy_meV_per_magnetic_atom": -2.2}, {"order": "spins opposed in all of the V–V pairs at 3.16 Å and none at 5.95 Å", "energy_meV_per_magnetic_atom": -0.4}, {"order": "parallel spins", "energy_meV_per_magnetic_atom": 0}]}, "ground_state": {"method": "r²SCAN", "program": "dft", "energy_above_hull_meV_per_atom": 55}, "notes_on_the_results": {"notes": ["By their coarse meshes of k-points, the list's energies can be several meV off.", "Spins are opposed in all of the V–V pairs at 3.16 Å and in none at 4.47 Å. The spins form alternating (111) layers, 2.1 Å apart.", "This is the lowest state found from seven collinear starts. The list's distances and energies, per V, are from rougher runs with fewer k-points, on the structure relaxed from parallel spins. With the two compared states relaxed and with the full k-points, this state lies 6.4 meV per V below parallel spins. The list leaves out the state without moments, which lies at +6.0."]}}